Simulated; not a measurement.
{"formula": "Sc2Zn", "space_group": "Cmcm", "property": "relaxed structure and formation energy", "method": {"name": "r²SCAN", "program": "dft", "known_error": "On alloys and other crystals with few anions or none in our tests, it missed measured formation enthalpies by 0.05 eV per atom and volumes by 1.5% on average. Its competing phases and elements may have used any of our builds. Put on one zero, their energies agreed within 0.13 meV per atom in nine of ten, but about one magnetic run in fifty ended in another state."}, "notes": ["A learned potential took the relaxation's first steps, and DFT finished it. No distortion of lower symmetry was looked for, except any that an order of spins or orbitals brings, so the crystal may be unstable against one.", "The hull is built from a list of measured and predicted phases of these elements, in the same method. Most of those were relaxed by a learned potential and then loosely by DFT, which in a few left the potential's cell as it was.", "In our tests the cohesive energies of 22 transition metals missed by 0.4 eV per atom on average, and a compound carries its elements' errors in proportion.", "The states at the Fermi level are averaged over about 0.1 eV.", "A label such as Sc1 counts that element's sites, in the structure's order.", "The formation energy is relative to hcp Sc (ferromagnetic in r²SCAN, unlike the real metal; the moments lower that metal by about 40 meV per Sc atom) and hcp Zn."], "values": {"formation_energy_eV_per_atom": -0.252, "energy_above_hull_meV_per_atom": 44, "cohesive_energy_eV_per_atom": 3.43, "band_gap_eV": 0.0, "states_at_fermi_level_per_eV_per_atom": 1.03, "unenhanced_sommerfeld_coefficient_mJ_per_K2_per_mol_of_atoms": 2.43, "density_g_per_cm3": 4.2, "volume_Å3_per_atom": 20.47, "magnetic_order": "none", "dimensions_of_bonding": 3, "is_polar": false, "nearest_neighbours_Å": {"Sc–Zn": 2.83}, "neighbours": {"Sc1": "6 Zn (2 at 2.90 and 4 at 2.94 Å) and 8 Sc at 3.23 to 3.44 Å", "Sc2": "2 Zn at 2.83 Å and 10 Sc at 3.04 to 3.40 Å", "Zn": "8 Sc (2 at 2.83, 2 at 2.90 and 4 at 2.94 Å) and 2 Zn at 3.28 Å"}, "lowest_mixture_of_other_formulas": [{"formula": "ScZn", "space_group": "Pm-3m", "share_of_atoms": 0.667, "formation_energy_eV_per_atom": -0.407, "structure_is_from": "the Materials Project"}, {"formula": "Sc", "share_of_atoms": 0.333}], "energy_above_that_mixture_meV_per_atom": 20}, "structure": {"cell": {"a": 3.386, "b": 15.118, "c": 4.799}, "sites": [["Sc", "4c", 0, 0.0813, 0.25], ["Sc", "4c", 0, 0.776, 0.25], ["Zn", "4c", 0, 0.4258, 0.25]], "relaxed_in": "r²SCAN", "before_relaxation": {"source": "a calculated one, made by putting other elements into a structure from the Materials Project or the Crystallography Open Database and relaxing it with the learned potential PET-OMat", "space_group": "Cmcm", "cell": {"a": 3.386, "b": 15.18, "c": 4.843}, "sites": [["Sc", "4c", 0, 0.083, 0.25], ["Sc", "4c", 0, 0.7753, 0.25], ["Zn", "4c", 0, 0.4273, 0.25]]}}, "notes_on_the_results": {"notes": ["The crystal lies 44 meV per atom above another structure of this formula, one from OQMD in space group Pnma. That structure has a formation energy of −0.295 eV per atom and 20.4 Å³ per atom, and is listed with 12 atoms in its primitive cell. On its own mesh of k-points, that structure's gap is zero in r²SCAN.", "The relaxed crystal is itself among the listed phases, one built by analogy with a form of Sc₂Mg.", "No lower state came from starting with parallel or opposed spins."]}, "run_times": {"relaxation_and_ground_state": ["The learned potential PET-MAD, first guess at the structure, which DFT may not use (6 atoms): 12 s on 4 vCPUs (AMD EPYC).", "r²SCAN single point, 13 runs (6 atoms): from 9 s (400 k-points, light settings) to 29 s (360 k-points, spin-polarised, light settings) on 4 vCPUs (AMD EPYC), summing to 3.8 min.", "r²SCAN single point, 4 runs (12 atoms, 200 k-points, spin-polarised, light settings): 11 to 14 s each on 16 vCPUs (AMD EPYC), summing to 50 s.", "r²SCAN relaxation (6 atoms, 336 k-points, 6 steps): 21 s on 4 vCPUs (AMD EPYC).", "r²SCAN single point with band energies (6 atoms, 360 k-points, bands at 319 k-points): 9 s on 16 vCPUs (AMD EPYC).", "Together these used 33 vCPU-minutes."]}}